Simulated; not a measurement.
{"formula": "NaTl2SnCl5", "space_group": "Cmc2_1", "property": "Bader charges", "method": {"name": "r²SCAN+rVV10, with Bader's analysis of the density", "program": "our DFT code", "known_error": "In our tests on over 100 crystals, our DFT code's and VASP's mean charges of an element differed by 0.01 e in the median, and by about 0.3 e at most, in perchlorates, where our DFT code's match a calculation with all the electrons."}, "notes": ["Sites are numbered by element in the order of the structure's list, and are given only where an element's atoms differ by 0.05 e or more.", "A Bader charge is not an oxidation state: in a salt it's usually smaller, and in an alloy it also counts how the atoms share the space.", "Our own script averages the atoms' charges, and gives any maximum of the density on a bond between two like atoms of a non-metal or metalloid to those atoms.", "The values leave out spin–orbit coupling.", "The remaining notes are on the crystal's structure and ground state.", "Without spin–orbit coupling, the gap in r²SCAN+rVV10 of a halide of Tl or Pb is typically about 10% too narrow."], "structure": {"cell": {"a": 4.422, "b": 18.358, "c": 12.722}, "sites": [["Na", "4a", 0, 0.2195, 0], ["Tl", "4a", 0, 0.1152, 0.3417], ["Tl", "4a", 0, 0.1459, 0.7184], ["Sn", "4a", 0, 0.4663, 0.5628], ["Cl", "4a", 0, 0.0759, 0.9516], ["Cl", "4a", 0, 0.2771, 0.3569], ["Cl", "4a", 0, 0.3321, 0.6399], ["Cl", "4a", 0, 0.3641, 0.0203], ["Cl", "4a", 0, 0.4894, 0.2618]], "relaxed_in": "r²SCAN+rVV10", "starting_structure": "a calculated one from the Alexandria database"}, "values": {"mean_charges_e": {"Na": 0.89, "Tl": 0.75, "Sn": 1.3, "Cl": -0.74}, "charges_of_unlike_sites_e": {"Cl1": -0.7, "Cl2": -0.77, "Cl3": -0.74, "Cl4": -0.77, "Cl5": -0.7}, "mean_basin_volumes_Å3": {"Na": 9.6, "Tl": 31.5, "Sn": 25.1, "Cl": 32.1}}, "ground_state": {"method": "r²SCAN+rVV10", "program": "our DFT code", "energy_above_hull_meV_per_atom": 76, "magnetic_order": "none"}, "run_times": {"this_property": ["Our DFT code, r²SCAN+rVV10 single point with Bader charges (18 atoms, 80 k-points): 25 s on 16 vCPUs (Intel Xeon)."]}}